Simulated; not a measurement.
{"material": "amorphous Si₈₂Ca₁₈ oxynitride with 73% N", "family": "silicate glasses and oxynitrides", "design": {"base": "Si", "second": "Ca", "second_percent": 18, "third": null, "third_percent": 0, "fourth": null, "fourth_percent": 0, "nitrogen": 73}, "nominal_atomic_percent": {"Ca": 7.71, "N": 41.71, "O": 15.43, "Si": 35.14}, "method": "One cell of this glass, which learned potentials quenched from the melt and DFT then relaxed. One cell's values scatter about the glass's. Springs kept the hot anions from pairing. So fast a quench leaves more disorder than a real glass has, and the composition may really crystallise or unmix. VASP then calculated the cells in r²SCAN+rVV10 at one k-point, without spin. A cell counts as relaxed if no force is over 0.15 eV/Å. A learned potential proposes how the ions follow a strain or a field, and directions in which it slides are pinned. That can leave one cell's modulus a fifth too high. The moduli are Voigt's averages, an upper bound. Neighbours are counted within 1.32 times the cation's usual distance to its three nearest anions, and their means are over the cations. The mean bond length averages each kind of bond's median. The formation energy is from the elements' crystals and molecules, whose runs had their own cutoff and k-meshes, with no correction. The electrons' responses are plain r²SCAN's. The spectrum is of independent electrons on a finer mesh, with the empty bands raised by HSE06's shift. Tauc's line is fitted where α is 30,000 to 200,000 per cm, and no gap is given where it ends well below the cells' lowest transitions. The index is at 633 nm, from ε∞ in a finite field, with that spectrum's dispersion.", "check_against_measurements": {"summary": "Against measurements on dense films and bulk glasses of oxides and oxynitrides, this method's mean error, and its root-mean-square error in a change, were: density 1% low and 5% (45 cases); Young's modulus 18% low and 21% (29 cases); index 1% high and 3% (34 cases); dielectric constant κ 3% low and 37% (76 cases); Tauc gap 13% low and 23% (31 cases, and 1 with no value). Over amorphous materials of all sorts, they were 1% high and 2% for 50 bond lengths, and 1% high and 13% for 53 coordination numbers. No formation energy or thermal conductivity was compared.", "properties": {"density": {"bar": "met", "least_change_taken_as_resolved": "12%"}, "Young's modulus": {"bar": "missed, with an error in a change of 21% (23% among films), against a bar of 11% and 64% for predicting no change", "least_change_taken_as_resolved": "26%"}, "refractive index": {"bar": "missed, with an error in a change of 4.1% among films, against a bar of 3.5% and 19% for predicting no change", "least_change_taken_as_resolved": "7%"}, "dielectric constant κ": {"bar": "missed, with an error in a change of 37% (45% among films), against a bar of 15% and 90% for predicting no change", "least_change_taken_as_resolved": "45%"}, "Tauc gap": {"bar": "missed, with an error in a change of 23%, against a bar of 9% and 39% for predicting no change", "least_change_taken_as_resolved": "26%"}, "mean bond length": {"bar": "missed, with an error in a change of 2.7% among films, against a bar of 2% and 22% for predicting no change", "least_change_taken_as_resolved": "4%"}, "mean coordination number": {"bar": "missed, with an error in a change of 13% (15% among films), against a bar of 10% and 69% for predicting no change", "least_change_taken_as_resolved": "17%"}}}, "atoms_in_the_cell": {"Ca": 8, "N": 42, "O": 15, "Si": 35}, "density_g_per_cm3": 2.911, "youngs_modulus_gpa": 142.622, "mean_coordination": 4.326, "mean_bond_length_angstrom": 1.914, "formation_energy_ev_per_atom": -1.631, "static_dielectric_constant": 9.858, "refractive_index": 1.935, "tauc_gap_ev": 3.88, "bulk_modulus_gpa": 78.822, "shear_modulus_gpa": 59.503, "electronic_dielectric_constant": 3.628, "hse06_gap_between_levels_at_gamma_ev": 3.357, "failures": [], "structure_from_the_learned_potential": {"cubic_cell_side_angstrom": 10.66, "positions_angstrom": {"Ca": [[2.044, 8.752, 5.021], [6.553, 5.584, 9.533], [1.936, 4.077, 6.266], [6.605, 9.735, 8.549], [9.4, 10.56, 10.377], [2.168, 7.735, 8.194], [9.984, 4.53, 9.034], [0.719, 1.794, 4.588]], "N": [[8.19, 9.765, 2.895], [9.938, 0.944, 2.801], [7.242, 3.871, 0.302], [7.861, 8.644, 10.583], [6.502, 9.617, 4.842], [3.946, 1.672, 7.62], [7.722, 7.112, 4.577], [6.06, 5.135, 3.136], [3.569, 5.931, 9.284], [4.273, 9.399, 8.513], [4.302, 7.978, 5.722], [6.372, 6.001, 6.874], [3.68, 6.035, 1.666], [3.324, 0.489, 10.547], [8.753, 5.941, 10.498], [10.45, 3.903, 4.981], [1.07, 4.518, 2.634], [9.125, 10.427, 5.278], [0.292, 9.086, 3.682], [8.026, 8.416, 7.157], [3.788, 9.835, 3.805], [9.267, 5.843, 6.641], [8.857, 4.963, 2.683], [7.331, 1.596, 3.978], [3.34, 1.909, 4.685], [10.563, 6.5, 4.205], [7.609, 1.109, 1.04], [6.223, 7.868, 2.462], [7.241, 0.856, 6.895], [1.964, 10.155, 7.203], [5.53, 6.982, 0.337], [9.798, 0.147, 7.798], [0.714, 10.018, 0.862], [2.824, 8.25, 10.572], [1.561, 4.92, 0.271], [1.288, 7.293, 1.902], [5.315, 9.749, 0.412], [5.613, 2.983, 5.71], [1.252, 2.102, 0.947], [5.626, 1.761, 10.081], [3.187, 3.09, 9.771], [7.696, 4.338, 5.034]], "O": [[1.076, 1.255, 9.184], [4.158, 5.158, 6.313], [1.907, 0.733, 2.97], [10.637, 7.936, 10.23], [8.97, 3.087, 7.206], [1.494, 6.443, 6.367], [9.37, 7.582, 1.912], [4.524, 1.296, 2.169], [1.387, 4.542, 8.331], [9.864, 3.634, 0.641], [4.626, 10.66, 6.174], [8.271, 1.797, 9.282], [0.911, 2.012, 6.723], [5.489, 3.79, 8.263], [10.545, 8.335, 6.411]], "Si": [[5.6, 4.35, 6.732], [7.217, 2.259, 10.58], [3.566, 10.572, 7.55], [5.355, 6.341, 2.094], [1.992, 5.751, 1.755], [1.229, 8.468, 0.619], [4.377, 1.75, 5.948], [7.206, 8.56, 3.67], [10.64, 7.649, 2.938], [9.12, 7.515, 0.274], [8.574, 4.662, 0.959], [7.598, 5.552, 3.743], [0.755, 0.68, 1.833], [9.674, 10.074, 3.693], [3.492, 0.774, 3.397], [3.849, 6.779, 0.049], [2.489, 4.65, 9.514], [4.845, 9.442, 4.985], [7.864, 6.952, 6.345], [2.215, 1.724, 10.249], [0.756, 3.687, 1.145], [6.69, 3.125, 4.389], [4.584, 2.535, 8.963], [7.472, 0.327, 5.313], [0.841, 0.716, 7.651], [8.555, 1.491, 7.69], [9.133, 4.186, 5.963], [10.639, 6.738, 5.915], [6.394, 8.454, 0.795], [8.129, 0.838, 2.543], [9.32, 9.443, 6.71], [3.838, 9.573, 10.137], [4.891, 6.616, 6.276], [4.89, 0.763, 0.663], [10.379, 4.898, 3.609]]}}, "structure_relaxed_by_dft": {"cubic_cell_side_angstrom": 10.674, "positions_angstrom": {"Ca": [[2.051, 8.753, 5.018], [6.55, 5.574, 9.559], [1.934, 4.096, 6.302], [6.623, 9.751, 8.562], [9.421, 10.578, 10.368], [2.139, 7.765, 8.192], [9.975, 4.587, 9.047], [0.774, 1.827, 4.581]], "N": [[8.219, 9.776, 2.917], [9.968, 0.941, 2.824], [7.274, 3.876, 0.275], [7.878, 8.685, 10.597], [6.506, 9.601, 4.857], [3.976, 1.65, 7.642], [7.716, 7.109, 4.583], [6.053, 5.217, 3.076], [3.578, 5.945, 9.275], [4.285, 9.411, 8.529], [4.28, 7.982, 5.752], [6.379, 6.004, 6.888], [3.677, 6.078, 1.644], [3.331, 0.503, 10.553], [8.746, 5.97, 10.53], [10.448, 3.904, 4.979], [1.066, 4.538, 2.633], [9.147, 10.408, 5.307], [0.306, 9.101, 3.685], [8.041, 8.418, 7.174], [3.791, 9.827, 3.81], [9.278, 5.846, 6.644], [8.858, 4.966, 2.69], [7.363, 1.549, 4.006], [3.338, 1.879, 4.701], [10.587, 6.513, 4.208], [7.659, 1.113, 1.044], [6.232, 7.926, 2.448], [7.255, 0.838, 6.906], [1.966, 10.162, 7.221], [5.533, 7.032, 0.318], [9.813, 0.135, 7.817], [0.707, 10.042, 0.847], [2.814, 8.274, 10.564], [1.579, 4.929, 0.267], [1.283, 7.311, 1.892], [5.319, 9.788, 0.403], [5.616, 2.956, 5.74], [1.241, 2.108, 0.94], [5.634, 1.78, 10.117], [3.184, 3.097, 9.769], [7.687, 4.339, 5.033]], "O": [[1.079, 1.263, 9.184], [4.165, 5.143, 6.319], [1.92, 0.728, 2.961], [10.642, 7.95, 10.236], [8.964, 3.098, 7.22], [1.497, 6.432, 6.378], [9.382, 7.606, 1.916], [4.535, 1.285, 2.183], [1.366, 4.551, 8.353], [9.886, 3.669, 0.632], [4.611, 10.651, 6.174], [8.271, 1.776, 9.293], [0.906, 2.0, 6.716], [5.507, 3.782, 8.28], [10.574, 8.332, 6.442]], "Si": [[5.62, 4.346, 6.743], [7.234, 2.259, 10.599], [3.572, 10.575, 7.568], [5.355, 6.407, 2.074], [1.99, 5.771, 1.744], [1.223, 8.489, 0.61], [4.379, 1.728, 5.967], [7.22, 8.564, 3.676], [10.658, 7.664, 2.941], [9.123, 7.543, 0.276], [8.581, 4.677, 0.97], [7.571, 5.556, 3.725], [0.758, 0.682, 1.835], [9.701, 10.083, 3.72], [3.503, 0.755, 3.408], [3.851, 6.809, 0.022], [2.494, 4.665, 9.517], [4.846, 9.43, 4.998], [7.872, 6.958, 6.349], [2.21, 1.731, 10.259], [0.762, 3.702, 1.139], [6.744, 3.043, 4.482], [4.59, 2.534, 8.985], [7.489, 0.283, 5.331], [0.839, 0.706, 7.658], [8.568, 1.489, 7.698], [9.137, 4.196, 5.968], [10.656, 6.735, 5.919], [6.404, 8.501, 0.789], [8.168, 0.829, 2.552], [9.343, 9.438, 6.737], [3.843, 9.597, 10.151], [4.88, 6.624, 6.316], [4.887, 0.778, 0.667], [10.383, 4.91, 3.608]]}}, "run_times": ["melt and quench on the learned potential PET-MAD-S 1.6 (with VASP's single points, to correct its pressure), 6 runs (98 to 101 atoms): 3,127 to 6,539 s each on 4 vCPUs (AMD EPYC, Intel Xeon).", "r²SCAN+rVV10 relaxation in VASP, 6 runs (98 to 101 atoms): 208 to 430 s each on 16 vCPUs (AMD EPYC, Intel Xeon).", "r²SCAN response to a field in VASP, 4 runs (100 to 101 atoms): 634 to 954 s each on 16 vCPUs (AMD EPYC, Intel Xeon).", "r²SCAN+rVV10 force constants in VASP, 4 runs (100 to 101 atoms): 380 to 786 s each on 16 vCPUs (AMD EPYC, Intel Xeon).", "r²SCAN+rVV10 elastic constants in VASP, 6 runs (98 to 101 atoms): 723 to 934 s each on 16 vCPUs (AMD EPYC).", "HSE06 levels in VASP, 4 runs (100 to 101 atoms): 120 to 195 s each on 16 vCPUs (AMD EPYC, Intel Xeon).", "r²SCAN optical spectrum in VASP, 4 runs (100 to 101 atoms): 455 to 483 s each on 16 vCPUs (AMD EPYC, Intel Xeon)."]}